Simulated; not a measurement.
{"material": "IrBi2", "space_group": "P2_1/c (14)", "method": "Plane-wave PAW DFT in our DFT code, on a perfect, fully ordered crystal, which may really be disordered, or stable only at another pressure or temperature. The main method, r²SCAN, relaxed it at 0 K within its space group, and searched its primitive cell for a lower electronic or magnetic state. Its Fermi surface is in r²SCAN, PBEsol, LAK (the meta-GGA of Lebeda, Aschebrock and Kümmel), HSE06 and r²SCAN with spin–orbit coupling, all from that structure and any moments, with no further search. Spin–orbit coupling is left out unless it's named. The interpolated bands were cut into sheets at a row of energies, for a thermal mean at 295 K, and Chambers's formula was summed over the electrons' semiclassical orbits on them, without magnetic breakdown. Except in any section on phonons, the scattering isn't calculated. Every state is assumed to have either the same mean free path λ or the same relaxation time, whose size then cancels from the weak-field Hall coefficient.", "definitions": "The Hall tensor R is that of E = (R B) × J, and is negative for electrons. Its mean is a third of its trace. The Hall density is 1/|eR|, from that mean, and counts the carriers only for a single round pocket. ρλ is the resistivity times an equal path, and its mean is that of the mean conductivity. The Hall mobility is the size of the mean R over the mean resistivity, so in an anisotropic metal it mixes directions. It's left out where the anisotropy is extreme, or puts it above the mobility for every choice of axes. The ballistic conductance is per area of the named plane. x lies along a, y in the plane of a and b, and z at right angles to both.", "tests": "Our tests, as shares of a Hall tensor's largest component (or of 0.5e-10 m³/C, if that is more), for assumed scattering: in the main method, finer meshes and sheets moved about 4,000 metals' tensors at 0 K by a median 0.3%, about one in 100 by over 10%, and the worst by 56%. Our own sum over the triangles stands in for the orbits where the usual sheets failed, where ρλ differs over tenfold between directions, or where the tensors at 0 and 295 K lie very far apart. In PBEsol, VASP with BoltzTraP2 repeated 131 cells of up to 8 atoms within a median 2.5% for equal paths and 5% for equal times, though a tenth were over about 20% off, and the worst 73%. The finer settings moved the mean transverse magnetoresistance at 100 T nm by a median 0.3% of itself and up to 20%, where it's over 0.001%. HSE06's k-mesh is twice as coarse as the others', and neither it nor the phonons' meshes were tested.", "lab_check": "Our Hall coefficients missed their lab check, which was fixed beforehand for equal paths. In 15 nonmagnetic compounds at room temperature, two of them silicides and none an aluminide, the main method's differed from the measured ones by a median 59%, with one sign wrong, and 5 of 14 elements' signs were wrong too. For equal times the compounds' differed by 57%, with no sign wrong. With the phonons' own scattering they differed by 39%, with no sign wrong, in the 14 that gave a value. Most of the measurements are of films or were read off figures, and three doubtful ones were left out. Other studies of three of our worst misses, which we looked for only afterwards, differ from those used by up to tenfold and lie nearer to ours, so these figures may overstate our errors up to twofold.", "doubts": ["Dispersion may matter to its structure, and was left out, so any weakly bound layers or chains may lie too far apart.", "Some of these results are doubtful; see the notes after them."], "with_the_phonons'_scattering": "Its phonons weren't calculated, so its stability is unchecked too.", "Hall_coefficient_at_295_K_for_assumed_scattering_1e-10_m3_C": {"r²SCAN": {"equal_mean_free_paths": {"xx": 40.2, "xz": 57.1, "yy": 15.2, "zx": 45.6, "zz": 3.37, "mean": 19.6}, "equal_relaxation_times": {"xx": 24.3, "xz": 50.8, "yy": 3.81, "zx": 49.3, "zz": 22.7, "mean": 16.9}}, "PBEsol": {"equal_mean_free_paths": {"xx": 27.8, "xz": 38.3, "yy": -5.99, "zx": 11.0, "zz": -33.4, "mean": -3.87}, "equal_relaxation_times": {"xx": 30.9, "xz": 26.9, "yy": 7.47, "zx": 12.6, "zz": 5.03, "mean": 14.5}}, "LAK": {"equal_mean_free_paths": {"xx": 33.6, "xz": 99.3, "yy": 49.9, "zx": 112.0, "zz": 50.2, "mean": 44.6}, "equal_relaxation_times": {"xx": -11.8, "xz": 96.9, "yy": -0.602, "zx": 116.0, "zz": 41.6, "mean": 9.72}}, "HSE06": {"equal_mean_free_paths": {"xx": -51.7, "xz": 135.0, "yy": 51.4, "zx": 207.0, "zz": 109.0, "mean": 36.2}, "equal_relaxation_times": {"xx": -17.9, "xz": 129.0, "yy": 55.3, "zx": 193.0, "zz": 139.0, "mean": 58.9}}, "r²SCAN with spin–orbit coupling": {"equal_mean_free_paths": {"xx": 610.0, "xz": 58.2, "yy": 346.0, "zx": -439.0, "zz": -695.0, "mean": 86.6}, "equal_relaxation_times": {"xx": -30.3, "xz": 128.0, "yy": -341.0, "zx": -314.0, "zz": -1130.0, "mean": -499.0}}}, "its_mean_for_equal_paths": {"sign": "The methods disagree on its sign.", "range_across_methods_1e-10_m3_C": 90.5, "as_percent_of_their_mean_size": 240.0, "equal_times_give_the_opposite_sign_in": ["PBEsol", "r²SCAN with spin–orbit coupling"]}, "from_that_mean": {"r²SCAN": {"sign": "as of holes", "Hall_density_1e22_per_cm3": 0.318, "Hall_density_per_atom": 0.0798, "Hall_mobility_for_each_nm_of_path_cm2_V_s": 1.34}, "LAK": {"sign": "as of holes", "Hall_density_1e22_per_cm3": 0.14, "Hall_density_per_atom": 0.0351, "Hall_mobility_for_each_nm_of_path_cm2_V_s": 1.99}, "HSE06": {"sign": "as of holes", "Hall_density_1e22_per_cm3": 0.172, "Hall_density_per_atom": 0.0432, "Hall_mobility_for_each_nm_of_path_cm2_V_s": 1.22}}, "by_band_in_r²SCAN_for_equal_paths": {"about": "The bands near the Fermi level, upwards in energy, but for those with next to no part. Two that a screw axis sticks together on a face of the zone count as one.", "bands": [{"percent_of_the_conductivity": 53.5, "part_of_the_mean_Hall_coefficient_1e-10_m3_C": 125.0}, {"percent_of_the_conductivity": 46.5, "part_of_the_mean_Hall_coefficient_1e-10_m3_C": -105.0}, {"percent_of_the_conductivity": 0.0, "part_of_the_mean_Hall_coefficient_1e-10_m3_C": -0.045}]}, "magnetoresistance": {"about": "The rise of the resistivity in a field, in % and to no finer than 0.001, for equal paths. It depends only on the field times the path. A mean is over fields and currents along x, y and z. These values have no lab check.", "transverse_mean": {"r²SCAN": {"100 T nm": 4.1, "1000 T nm": 190.0}, "PBEsol": {"100 T nm": 3.6, "1000 T nm": 140.0}, "LAK": {"100 T nm": 5.1, "1000 T nm": 230.0}, "HSE06": {"100 T nm": 5.7, "1000 T nm": 260.0}, "r²SCAN with spin–orbit coupling": {"100 T nm": 5.1, "1000 T nm": 280.0}}, "longitudinal_mean": {"r²SCAN": {"100 T nm": 1.2, "1000 T nm": 21.0}, "PBEsol": {"100 T nm": 1.6, "1000 T nm": 25.0}, "LAK": {"100 T nm": 1.5, "1000 T nm": 20.0}, "HSE06": {"100 T nm": 1.5, "1000 T nm": 16.0}, "r²SCAN with spin–orbit coupling": {"100 T nm": 0.5, "1000 T nm": 5.0}}, "in_r²SCAN_at_100_T_nm": {"field along x": {"current along x": 2.4, "current along y": 4.5, "current along z": 6.1}, "field along y": {"current along x": 2.7, "current along y": 0.48, "current along z": 2.8}, "field along z": {"current along x": 4.9, "current along y": 3.6, "current along z": 0.84}}}, "Fermi_surface": {"r²SCAN": {"rho_lambda_1e-16_ohm_m2": {"xx": 260.0, "xz": 125.0, "yy": 110.0, "zx": 125.0, "zz": 225.0, "mean": 147.0}, "mean_speed_1e5_m_s": 4.48, "ballistic_conductance_1e15_S_m2": {"(001)": 0.0486, "(100)": 0.0347, "(010)": 0.0615, "(110)": 0.0476, "(101)": 0.0302, "(011)": 0.0548, "(111)": 0.0408}}, "PBEsol": {"rho_lambda_1e-16_ohm_m2": {"xx": 168.0, "xz": 80.2, "yy": 65.5, "zx": 80.2, "zz": 141.0, "mean": 90.4}, "mean_speed_1e5_m_s": 5.01, "ballistic_conductance_1e15_S_m2": {"(001)": 0.0784, "(100)": 0.0544, "(010)": 0.102, "(110)": 0.0778, "(101)": 0.0488, "(011)": 0.0894, "(111)": 0.0666}}, "LAK": {"rho_lambda_1e-16_ohm_m2": {"xx": 380.0, "xz": 198.0, "yy": 169.0, "zx": 198.0, "zz": 367.0, "mean": 224.0}, "mean_speed_1e5_m_s": 4.03, "ballistic_conductance_1e15_S_m2": {"(001)": 0.0311, "(100)": 0.0234, "(010)": 0.04, "(110)": 0.0313, "(101)": 0.0188, "(011)": 0.0355, "(111)": 0.0261}}, "HSE06": {"rho_lambda_1e-16_ohm_m2": {"xx": 504.0, "xz": 312.0, "yy": 226.0, "zx": 312.0, "zz": 571.0, "mean": 298.0}, "mean_speed_1e5_m_s": 4.19, "ballistic_conductance_1e15_S_m2": {"(001)": 0.0225, "(100)": 0.0177, "(010)": 0.0299, "(110)": 0.0236, "(101)": 0.0128, "(011)": 0.0261, "(111)": 0.0187}}, "r²SCAN with spin–orbit coupling": {"rho_lambda_1e-16_ohm_m2": {"xx": 1440.0, "xz": 346.0, "yy": 794.0, "zx": 346.0, "zz": 842.0, "mean": 896.0}, "mean_speed_1e5_m_s": 2.72, "ballistic_conductance_1e15_S_m2": {"(001)": 0.00911, "(100)": 0.00592, "(010)": 0.00859, "(110)": 0.00759, "(101)": 0.00706, "(011)": 0.00936, "(111)": 0.00776}}}, "at_0_K": {"Hall_coefficient_1e-10_m3_C": {"r²SCAN": {"equal_mean_free_paths": {"xx": 63.2, "xz": 55.4, "yy": 29.1, "zx": 42.9, "zz": 23.4, "mean": 38.6}, "equal_relaxation_times": {"xx": 23.7, "xz": 51.9, "yy": 10.3, "zx": 57.6, "zz": 36.4, "mean": 23.5}}, "PBEsol": {"equal_mean_free_paths": {"xx": 26.7, "xz": 46.1, "yy": -14.1, "zx": 13.2, "zz": -46.4, "mean": -11.3}, "equal_relaxation_times": {"xx": 30.0, "xz": 28.4, "yy": 8.21, "zx": 15.8, "zz": 7.03, "mean": 15.1}}, "LAK": {"equal_mean_free_paths": {"xx": 81.7, "xz": 96.0, "yy": 106.0, "zx": 101.0, "zz": 92.3, "mean": 93.3}, "equal_relaxation_times": {"xx": -38.0, "xz": 111.0, "yy": 22.6, "zx": 159.0, "zz": 83.9, "mean": 22.8}}, "HSE06": {"equal_mean_free_paths": {"xx": -323.0, "xz": 163.0, "yy": 23.3, "zx": 378.0, "zz": 145.0, "mean": -51.5}, "equal_relaxation_times": {"xx": -122.0, "xz": 161.0, "yy": 108.0, "zx": 305.0, "zz": 211.0, "mean": 65.3}}, "r²SCAN with spin–orbit coupling": {"equal_mean_free_paths": {"xx": 1250.0, "xz": -243.0, "yy": 1380.0, "zx": -992.0, "zz": -692.0, "mean": 644.0}, "equal_relaxation_times": {"xx": -130.0, "xz": -218.0, "yy": -13.7, "zx": -1350.0, "zz": -2640.0, "mean": -927.0}}}, "largest_change_of_a_component_with_finer_meshes_and_sheets_in_r²SCAN": {"equal_mean_free_paths": {"1e-10_m3_C": 0.091, "percent_of_the_largest_component": 0.1}, "equal_relaxation_times": {"1e-10_m3_C": 0.069, "percent_of_the_largest_component": 0.1}}}, "copper_calculated_likewise": {"Hall_coefficient_at_295_K_1e-10_m3_C": {"with_the_phonons'_scattering": {"r²SCAN": -0.399, "PBEsol": -0.389, "RPBE": -0.477}, "equal_mean_free_paths": {"r²SCAN": -0.357, "PBEsol": -0.358, "LAK": -0.35, "HSE06": -0.375}, "equal_relaxation_times": {"r²SCAN": -0.452, "PBEsol": -0.453, "LAK": -0.444, "HSE06": -0.472}}, "transverse_magnetoresistance_at_100_T_nm_percent": {"r²SCAN": 0.027, "PBEsol": 0.027, "LAK": 0.027, "HSE06": 0.028}}, "structure_in_r²SCAN": {"conventional_cell": {"lengths_A": [6.9407, 6.8442, 7.0226], "angles_deg": [90.0, 115.65, 90.0]}, "primitive_vectors_A": [[6.9407, 0.0, 0.0], [0.0, 6.8442, 0.0], [-3.0402, 0.0, 6.3304]], "fractional_sites": [["Ir", 0.2286, 0.0012, 0.2114], ["Ir", 0.7714, 0.5012, 0.2886], ["Ir", 0.7714, 0.9988, 0.7886], ["Ir", 0.2286, 0.4988, 0.7114], ["Bi", 0.1534, 0.6397, 0.3261], ["Bi", 0.8466, 0.1397, 0.1739], ["Bi", 0.8466, 0.3603, 0.6739], ["Bi", 0.1534, 0.8603, 0.8261], ["Bi", 0.3541, 0.1385, 0.6224], ["Bi", 0.6459, 0.6385, 0.8776], ["Bi", 0.6459, 0.8615, 0.3776], ["Bi", 0.3541, 0.3615, 0.1224]]}, "notes_on_the_results": {"doubts": ["In LAK, HSE06 and r²SCAN with spin–orbit coupling its Fermi surface is small, so a slight shift of its bands or slight doping could change these values greatly.", "In r²SCAN its bands' parts of the mean Hall coefficient for equal paths nearly cancel, so unequal scattering could change even its sign.", "In r²SCAN its ρλ differs 3.4-fold between directions, so a polycrystal's Hall coefficient can lie far from this mean."]}, "run_times": ["r²SCAN relaxation of the crystal, with a search for lower electronic states, in our DFT code (12 atoms): 540 s on 32 vCPUs (Intel Xeon).", "r²SCAN Fermi sheets at 295 K, with their orbits in a magnetic field, in our DFT code (12 atoms): 275 s on 16 vCPUs (Intel Xeon).", "r²SCAN Fermi sheets at 0 K, with their orbits in a magnetic field, in our DFT code, 2 runs (12 atoms): 53 to 217 s each on 16 vCPUs (AMD EPYC).", "PBEsol Fermi sheets at 295 K, with their orbits in a magnetic field, in our DFT code (12 atoms): 105 s on 16 vCPUs (AMD EPYC).", "PBEsol Fermi sheets at 0 K, with their orbits in a magnetic field, in our DFT code (12 atoms): 30 s on 16 vCPUs (AMD EPYC).", "LAK Fermi sheets at 295 K, with their orbits in a magnetic field, in our DFT code (12 atoms): 103 s on 16 vCPUs (AMD EPYC).", "LAK Fermi sheets at 0 K, with their orbits in a magnetic field, in our DFT code (12 atoms): 117 s on 16 vCPUs (Intel Xeon).", "HSE06 Fermi sheets at 295 K, with their orbits in a magnetic field, in our DFT code (12 atoms): 427 s on 16 vCPUs (AMD EPYC 9755).", "HSE06 Fermi sheets at 0 K, with their orbits in a magnetic field, in our DFT code (12 atoms): 295 s on 16 vCPUs (AMD EPYC 9755).", "r²SCAN with spin–orbit coupling Fermi sheets at 295 K, with their orbits in a magnetic field, in our DFT code (12 atoms): 333 s on 16 vCPUs (AMD EPYC).", "r²SCAN with spin–orbit coupling Fermi sheets at 0 K, with their orbits in a magnetic field, in our DFT code (12 atoms): 821 s on 16 vCPUs (Intel Xeon)."]}